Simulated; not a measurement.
{"material": "amorphous Sb₂₀Te₈₀", "nominal_atomic_percent": {"Sb": 20.0, "Te": 80.0}, "how_its_cells_were_made": "A learned potential (a NEP) cooled 6 melts of about 100 atoms (starting temperature 1200 K) at 0.7 to 2.1 K/ps, under 0.3 GPa, and another, PET-MAD, annealed them. VASP, in r²SCAN+rVV10 without spin, then relaxed each glass's atoms and volume at 0 K. The melts were cooled under a load, which was chosen to bring six trial glasses near their measured densities. So fast a quench leaves more disorder than a real glass has, and the composition may really crystallise or unmix.", "remarks": ["Some of these results are doubtful; see the notes after them."], "cells": 5, "density": {"method": "The volume that VASP's r²SCAN+rVV10 gave after the learned potential's quench.", "known_error": "It was about 4% under the measured density in 32 chalcogenide glasses and films.", "g_per_cm3": 5.85}, "thermal_conductivity": {"method": "Calculated by the harmonic theory of Allen and Feldman, in r²SCAN+rVV10 without spin, by our plane-wave PAW DFT code. That relaxed each cell's atoms again at its volume, to 0.003 eV/Å, and found its force constants by perturbation theory, at 300 eV and Γ. They were interpolated to 4×4×4 wavevectors. The long-ranged forces of the Born charges are left out in every cell, where the filled and empty levels at that k-point, which may be a defect's, lie within 0.5 eV, and the levels there are smeared by 0.05 eV. A mode's diffusivity sums its couplings to the others by the heat flux, and we gave that sum's delta function a Gaussian's standard deviation of 0.25 to 0.26 meV, which is four spacings of the lower half of the modes. The modes have Bose–Einstein statistics, and the structure is frozen at every temperature. Anharmonicity, the long free paths of sound waves, any electrons' heat and a film's interfaces are left out.", "known_error": "It usually reads low, and it failed its check on changes. For about 35 chalcogenide glasses and films at room temperature, it gave a median of about 0.75 of the measured value, and 0.6 to 1.15 for eight in ten. Most bulk selenides read about 0.7, as did Ge₂Sb₂Te₅, the best-measured film, while one laboratory's films and two Te-rich glasses mostly read high. It followed the changes among bulk Ge–Ga–Se glasses, but among like tellurides it did worse than assuming none. Other temperatures are unchecked, and many such glasses soften or crystallise below 600 K.", "numerical_tests": "In tests on about ten chalcogenide cells, another k-point moved the value at 300 K by up to 4%, and the recommended 500 eV by about 1% at most. Leaving out the Born charges' forces lowered it by 2 to 6%. VASP's force constants, with our own sum, gave 7% more in one cell. Twice the atoms moved GeSe₂'s by −1 ± 3%.", "cautions": ["Some of these results are doubtful; see the notes after them."], "at_300_k_w_per_m_k": 0.162, "its_standard_error_over_the_cells": 0.004, "by_cell_at_300_k_w_per_m_k": {"1": 0.16, "2": 0.161, "3": 0.164, "4": 0.152, "5": 0.175}, "thermal_diffusivity_at_300_k_mm2_per_s": 0.143, "by_temperature_w_per_m_k": {"100 K": 0.153, "150 K": 0.158, "200 K": 0.161, "250 K": 0.162, "300 K": 0.162, "400 K": 0.163, "500 K": 0.163, "600 K": 0.163}, "notes_on_the_results": {"cautions": ["In cells 1, 2, 3 and 5, some interpolated modes away from Γ are imaginary, and are left out.", "In cell 5, halving or doubling the Gaussian changes the value at 300 K by 16%.", "In cell 5, halving or doubling the Gaussian changes the value at 100 K by 17%."]}}, "minimum_thermal_conductivity": {"method": "Cahill and Pohl's formula, for comparison, with the speeds of sound from Voigt's averages of VASP's r²SCAN+rVV10 elastic constants. For those a learned potential proposed how the ions follow a strain.", "known_error": "It reads high. For about 35 chalcogenides, the value at 300 K was a median 1.3 times the measured one, and 1.1 to 2.1 for eight in ten. Such cells' Young's moduli average about 14% under the measured ones, so the speeds are probably a little low.", "longitudinal_and_transverse_speeds_km_per_s": [2.19, 1.13], "at_300_k_w_per_m_k": 0.23, "at_high_temperature_w_per_m_k": 0.23}, "thermodynamics": {"method": "Our harmonic sums over the same r²SCAN+rVV10 modes of our DFT code, at constant volume.", "known_error": "They weren't checked against measurements. They leave out anharmonicity, expansion, the glass transition and the configurational entropy.", "heat_capacity_j_per_g_k": {"100 K": 0.169, "150 K": 0.184, "200 K": 0.189, "250 K": 0.192, "300 K": 0.193, "400 K": 0.195, "500 K": 0.196, "600 K": 0.196}, "vibrational_entropy_at_300_k_j_per_k_and_mole_of_atoms": 51.6, "zero_point_energy_mev_per_atom": 16.0}, "vibrations": {"method": "Our sums over the same harmonic r²SCAN+rVV10 modes and Allen–Feldman diffusivities of our DFT code, with the cells pooled. A participation ratio is 1 where all atoms share a mode's energy equally.", "known_error": "They weren't checked against measurements. In four cells of various glasses, VASP's wavenumbers agreed within about 5 cm⁻¹ (root mean square). So small a cell describes the lowest band poorly, and overstates a localised mode's participation ratio.", "columns": ["per cent of the modes", "their mean diffusivity in mm²/s", "per cent of the conductivity at 300 K", "their mean participation ratio at Γ"], "by_wavenumber_per_cm": {"0 to 20": [4.3, 0.533, 16.1, 0.46], "20 to 40": [13.8, 0.264, 25.7, 0.52], "40 to 60": [17.8, 0.193, 24.2, 0.51], "60 to 80": [16.2, 0.136, 15.5, 0.43], "80 to 100": [11.1, 0.086, 6.7, 0.29], "100 to 120": [8.4, 0.055, 3.2, 0.2], "120 to 140": [10.0, 0.061, 4.1, 0.25], "140 to 160": [11.3, 0.047, 3.6, 0.26], "160 to 180": [7.1, 0.018, 0.8, 0.11], "180 to 200": [0.2, 0.001, 0.0, 0.03]}}, "notes_on_the_results": {"remarks": ["3 of the 6 melts showed Bragg peaks at first, and ended amorphous only when cooled again, faster.", "1 of the 6 melts ended with crystallites or stacked layers, and is left out."]}, "run_times": ["r²SCAN+rVV10 relaxation, perturbation theory and Allen–Feldman sums in our DFT code, 5 runs (100 atoms): 3,308 to 3,864 s each on 16 vCPUs (AMD EPYC)."]}